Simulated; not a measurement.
{"formula": "Bi3In5S12", "space_group": "C2/m", "property": "point defect", "of": {"defect": "In on Bi's site", "site": ["Bi", "4i", 0.447, 0, 0.2902]}, "method": {"name": "HSE06 supercell at one k-point, with the atoms held where r²SCAN left them after a search in PBEsol, and corrected for its size", "program": "VASP 6.6.1, with our DFT code for the band gap and the permittivities, and pydefect 0.10.1 for the correction"}, "notes": ["Only the nearest neighbours are listed, so longer bonds may be left out.", "The remaining notes are on the crystal's structure and ground state.", "With spin–orbit coupling a gap in r²SCAN is usually too narrow, so it needn't be nearer the real one than the gap without."], "caution": "The crystal's structure or ground state is in some doubt; see the notes after the results.", "values": {"host_band_gap_eV": 2.09, "stable_charges": [0, -2], "further_charges_may_be_stable": true, "transition_levels": [{"charges": "0/-2", "above_valence_band_eV": 1.69, "below_conduction_band_eV": 0.4}]}, "structure": {"cell": {"a": 33.423, "b": 3.892, "c": 14.464, "beta": 90.36}, "sites": [["Bi", "4i", 0.1344, 0, 0.4855], ["Bi", "4i", 0.3228, 0, 0.7699], ["Bi", "4i", 0.447, 0, 0.2902], ["In", "2a", 0, 0, 0], ["In", "2c", 0, 0, 0.5], ["In", "4i", 0.0698, 0, 0.22], ["In", "4i", 0.2179, 0, 0.9161], ["In", "4i", 0.3264, 0, 0.2799], ["In", "4i", 0.4022, 0, 0.0059], ["S", "4i", 0.0057, 0, 0.3187], ["S", "4i", 0.0621, 0, 0.9013], ["S", "4i", 0.1144, 0, 0.6816], ["S", "4i", 0.1251, 0, 0.1028], ["S", "4i", 0.193, 0, 0.3482], ["S", "4i", 0.2217, 0, 0.7372], ["S", "4i", 0.2277, 0, 0.0902], ["S", "4i", 0.3185, 0, 0.4591], ["S", "4i", 0.3376, 0, 0.1016], ["S", "4i", 0.397, 0, 0.6897], ["S", "4i", 0.4472, 0, 0.4729], ["S", "4i", 0.4661, 0, 0.8947]], "relaxed_in": "r²SCAN", "starting_structure": "a calculated one from the Materials Project"}, "ground_state": {"method": "r²SCAN", "program": "our DFT code", "energy_above_hull_meV_per_atom": 10, "magnetic_order": "none"}, "notes_on_the_results": {"notes": ["Charges from 0 to −2 were calculated, in a supercell of 120 atoms whose images lie 11.7 Å apart. There, at one mean-value k-point, away from Γ, VASP relaxed eleven defect structures with PBEsol, and then, with r²SCAN, the best at each charge that the defect held. A relaxation stops, often at its first step in the second functional, once it is predicted to gain under 4 meV more in the first or 8 meV in the second, and that gain is counted. One that runs out of steps may have up to 50 meV left. The size correction (after Kumagai and Oba) uses a static permittivity of 28 to 62 by axis. Of three sites it is on the one that is lowest at a charge of −2, by 0.31 and 0.52 eV in PBEsol. Its other charges were started only there, and on another site its levels may differ.", "VASP then ran HSE06 on four of the defect's structures and on the perfect cell, with the atoms held. Those are the states that were stable in r²SCAN or might become so, and the hybrid hasn't tested any other charge. The valence-band top is the perfect cell's highest level, moved by r²SCAN's step from its k-point to the true top, and the gap of 2.1 eV is HSE06's by our DFT code. These values leave out spin–orbit coupling, which narrows the ground state's gap by 0.12 eV.", "As the Fermi level rises through the gap, the defect's charge goes from 0 to −2. (0/−2) lies 1.69 eV above the valence-band top and 0.40 eV below the conduction-band bottom. It takes more than one electron at once, but there the charge −1 lies 0.09 eV higher, so near that a negative U isn't shown. No positive state was found to be stable in the gap.", "Counting from the valence-band top, the study from r²SCAN's energies, in the same gap, has (0/−2) at 1.71 eV.", "At a charge of −2, it has 7 S at 2.89 to 3.24 Å, where Bi had 7 S at 2.64 to 3.40 Å, and lies 0.3 Å off the site. At a charge of 0, it has 5 S at 2.49 to 2.65 Å, where Bi had 5 S at 2.64 to 2.86 Å, and lies 0.5 Å off the site.", "No run was made at a positive charge, since the search stops where PBEsol shows no level of the defect's own for more holes, so such a state isn't ruled out.", "The remaining notes are on the crystal's structure and ground state.", "The ground state's band edges weren't searched for again with spin–orbit coupling, so its gap with that may be too wide.", "Spin–orbit coupling narrows the gap in r²SCAN little, if at all. In our tests on such compounds of Pb, Bi or Po, that gap was typically 20 to 30% narrower than HSE06's, which may itself be too wide."], "on_the_method": {"known_error": "This sort of defect wasn't checked systematically, but donors' levels deeper than 0.1 eV were 0.3 eV from measured ones on average, and anion vacancies' 0.5 eV."}}, "run_times": {"this_property": ["Our DFT code, r²SCAN single point (40 atoms, 20 k-points): 7 s on 16 vCPUs (AMD EPYC).", "Our DFT code, HSE06 single point with band energies (40 atoms, 10 k-points, bands at 4 k-points): 4.7 min on 32 vCPUs (AMD EPYC).", "Our DFT code, r²SCAN single point with band energies (40 atoms, 40 k-points, bands at 4 k-points): 12 s on 16 vCPUs (AMD EPYC).", "Our DFT code, r²SCAN DFPT Γ-point phonons, permittivity and Born charges with their ground state (40 atoms, 40 k-points, further k-points of its own for the field's response): 10 min on 16 vCPUs (AMD EPYC).", "Our DFT code, r²SCAN DFPT Γ-point phonons with their ground state (40 atoms, 96 k-points): 39 min on 16 vCPUs (AMD EPYC).", "pydefect, finite-size charge corrections, 24 runs: 2 to 8 s each on 4 vCPUs, summing to 86 s.", "Its runs, timed or not, include those on the perfect crystal, and the semilocal search for the defect's structures."]}}